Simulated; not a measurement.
{"material": "amorphous SiO₂/largely crystalline HfO₂ with an oxide layer of 50% Ba and 50% Nb", "family": "dipole layers between amorphous silica and largely crystalline hafnia", "design": {"dopant": "Ba", "codopant": "Nb", "share": 50}, "added_cations_1e14_per_cm2": {"Ba": 3.63, "Nb": 3.63}, "method": "Learned potentials made this structure. NEP89 quenched the two films, and PET-MAD relaxed them, and then, with every mass set to 25 u, melted the middle of the stack at 5000 K, held it at 3200 K for 4.5 ps, cooled it to 1400 K in 9 ps and then to 100 K, and relaxed it. r²SCAN at 500 eV (PAW, Γ point, dipole correction) then relaxed it for up to 12 steps, towards 0.12 eV/Å. Atoms tagged 0 stayed where the potentials put them, and those tagged 2 moved as one body. The undoped stacks' and crystalline oxides' values were calculated beforehand in the DFT code, with the same PAW files. A threshold shift is the vacuum step of a blank, which is the same stack with a layer of HfO₂, less this stack's.", "check_against_measurements": "This method missed its check: for six elements, differences between mean shifts were 0.32 V off, where 0.25 was allowed and predicting no change gives 0.44. That supports a large change's direction, and not its size. The other quantities are unchecked. No measured shift was compared for Ba. No measured shift was compared for Nb.", "limits": "There is no silicon channel, gate metal or fixed charge, and the layer was put at the interface by hand. The potentials have no explicit long-range electrostatics. PET-MAD's energies favour large dipoles more than r²SCAN's do, so it probably exaggerates differences between layers. The slab's free faces can set its gap. The melt's height is fixed by an assumed volume for each oxide, which the added thickness mostly repeats.", "note": "This is one small glass. Its step scatters from glass to glass by 0.6 to 1.2 V, depending on the layer, so only the mean of many is a prediction. A state's shares are as the DFT code divides it among the atoms, and another division would give other shares.", "zero_of_the_shifts": "The blank only adds HfO₂ to HfO₂, which should shift nothing, yet its vacuum step lies 0.26 ± 0.05 V from that of the stack with no layer, for an unknown cause. So the zero of these shifts is unsure by about that much, and those from the blank were mostly more negative than the measured ones.", "threshold_shift_of_all_cells_V": {"mean": -0.804, "standard_error": 0.074, "cells": 128, "mean_from_the_stack_with_no_layer": -0.539}, "r2SCAN": {"vacuum_step_hafnia_less_silica_eV": -0.844, "slab_gap_eV": 3.692, "highest_filled_state_shares": {"O": 0.96, "Si": 0.0, "Hf": 0.01, "Ba": 0.01, "Nb": 0.02}, "lowest_empty_state_shares": {"O": 0.32, "Si": 0.0, "Hf": 0.03, "Ba": 0.01, "Nb": 0.63}, "threshold_shift_V": -0.154, "largest_force_left_eV_per_angstrom": 0.34, "dopants": {"Ba": {"effective_coordination_number": 5.63, "oxygen_bond_angstrom": 2.721, "share_of_its_oxygens_on_Si": 0.2, "share_of_its_oxygens_on_Hf": 0.5}, "Nb": {"effective_coordination_number": 4.08, "oxygen_bond_angstrom": 1.887, "share_of_its_oxygens_on_Si": 0.06, "share_of_its_oxygens_on_Hf": 0.53}}, "Si_O_Si_bridges": 48, "oxygens_on_one_Si": 1, "O_O_bonds": 0}, "structure_from_the_learned_potentials": {"cell_angstrom": [10.5, 10.5, 30.0], "elements": "O O Si Si Si Si O Si O O O Si O O O O O O O O Si Si Si Si O O O O O O O Si O O O O O O Si O Si O O O Si Si Si Si O O Si Si Si O O O Si O O O O O O Si Si Si O O O O O O Hf O O O Hf O Hf O O Hf Hf O Hf O O O O Hf O Hf Hf O O O O O O O O O O O O O O O O Hf O O Hf Hf O Hf O O O O Hf Hf Hf O Hf Hf Hf Hf O O O O O O Hf O O O O Hf Hf O O Hf Ba O O Ba O O Ba O O Nb O O Nb Ba O O O O Nb Nb O O", "tags": "0100001111100111010100100100001000100110110110111110111110110001001100001121112222212221222111221122212121111112122221121212122112112221121121211111111111111111111111", "positions_angstrom": [[1.488, 1.186, 7.073], [3.665, 1.506, 9.978], [5.208, 3.607, 6.417], [2.001, 6.512, 8.638], [0.108, 1.765, 7.768], [2.524, 10.424, 6.847], [0.361, 3.934, 11.149], [8.167, 1.243, 11.873], [3.652, 3.318, 11.893], [3.983, 0.637, 12.446], [7.056, 2.39, 12.221], [10.142, 4.735, 8.068], [2.964, 9.984, 8.366], [8.886, 8.045, 12.886], [4.718, 9.66, 10.396], [8.078, 0.079, 12.963], [0.076, 7.246, 5.274], [0.969, 7.746, 12.297], [6.92, 10.474, 6.286], [5.769, 9.197, 12.923], [5.449, 0.636, 6.62], [6.545, 5.991, 6.559], [4.215, 4.824, 11.696], [3.738, 6.014, 6.282], [5.057, 3.62, 8.034], [6.634, 3.855, 10.082], [7.717, 6.801, 5.803], [5.443, 2.107, 5.94], [2.614, 6.814, 5.45], [1.752, 9.341, 5.915], [2.29, 7.142, 10.098], [5.653, 4.68, 9.097], [9.348, 0.839, 7.258], [1.266, 7.563, 7.642], [7.311, 8.758, 11.138], [9.539, 5.99, 7.247], [3.376, 6.123, 7.867], [3.343, 8.536, 12.26], [9.566, 4.876, 10.843], [9.103, 8.836, 6.388], [4.521, 9.622, 12.018], [0.25, 1.82, 9.409], [10.342, 3.314, 7.287], [9.654, 1.845, 11.925], [6.922, 3.903, 11.664], [9.23, 7.217, 6.203], [3.27, 1.789, 11.523], [7.466, 9.041, 12.878], [4.507, 5.212, 10.138], [9.145, 4.48, 9.325], [0.367, 2.308, 10.971], [4.172, 0.146, 9.245], [2.437, 7.318, 11.71], [8.35, 4.624, 11.905], [9.849, 6.445, 10.877], [9.758, 9.042, 10.538], [9.948, 7.854, 11.669], [7.96, 9.428, 8.483], [1.67, 1.658, 11.667], [7.996, 0.65, 10.377], [6.523, 4.466, 5.991], [3.907, 4.44, 5.854], [3.986, 0.092, 6.1], [8.232, 9.553, 10.082], [1.427, 7.761, 6.025], [8.323, 10.082, 7.056], [5.716, 4.734, 12.418], [3.19, 5.949, 12.282], [5.176, 6.732, 6.092], [1.083, 5.178, 8.678], [6.45, 5.825, 8.21], [5.37, 0.556, 8.239], [7.579, 1.774, 20.629], [3.998, 5.694, 19.046], [7.549, 4.248, 22.904], [9.686, 4.775, 17.29], [5.79, 9.565, 19.34], [9.295, 5.609, 21.035], [7.55, 8.028, 24.283], [0.554, 6.782, 22.702], [4.049, 4.253, 22.914], [5.8, 5.364, 23.187], [4.048, 8.031, 24.289], [9.266, 8.148, 20.821], [5.8, 0.12, 23.196], [0.549, 4.252, 22.913], [9.299, 1.483, 24.676], [9.308, 2.885, 20.861], [2.298, 1.487, 24.683], [4.049, 2.783, 24.307], [5.8, 1.485, 24.673], [0.508, 7.059, 20.64], [7.491, 6.921, 20.564], [2.269, 2.91, 20.868], [2.3, 9.18, 24.72], [2.299, 3.932, 24.726], [5.902, 2.906, 20.509], [1.146, 7.132, 16.096], [9.296, 3.928, 24.725], [0.552, 9.506, 22.903], [4.042, 1.534, 22.72], [5.82, 8.157, 20.835], [2.298, 6.737, 24.667], [0.519, 0.21, 19.118], [7.548, 1.53, 22.718], [9.277, 0.344, 21.022], [0.535, 5.695, 19.149], [5.74, 5.663, 21.013], [7.54, 5.428, 19.137], [5.652, 4.41, 19.071], [4.103, 0.443, 19.059], [4.037, 6.782, 22.703], [9.249, 9.548, 19.334], [0.551, 8.03, 24.288], [5.801, 9.176, 24.715], [2.299, 0.126, 23.201], [7.549, 9.502, 22.897], [4.14, 8.367, 18.989], [6.941, 1.768, 16.093], [4.048, 9.507, 22.903], [2.418, 9.688, 19.08], [0.549, 2.783, 24.308], [4.034, 1.789, 20.602], [9.3, 6.733, 24.655], [0.588, 1.694, 20.577], [9.299, 5.363, 23.187], [2.299, 5.37, 23.192], [4.042, 7.031, 20.592], [5.811, 0.394, 21.039], [5.802, 3.929, 24.726], [2.054, 4.6, 17.263], [2.343, 0.412, 21.0], [5.798, 6.736, 24.654], [0.551, 1.535, 22.721], [7.549, 2.781, 24.304], [2.181, 8.173, 20.523], [7.54, 0.407, 19.101], [9.298, 9.173, 24.713], [2.295, 5.653, 21.038], [9.334, 4.303, 19.368], [9.301, 0.12, 23.196], [5.972, 9.677, 17.211], [7.548, 6.776, 22.699], [2.282, 4.338, 19.352], [7.582, 4.778, 15.691], [7.982, 2.812, 18.667], [5.681, 4.134, 17.175], [4.322, 1.73, 16.683], [9.719, 2.054, 16.548], [1.891, 1.976, 15.922], [3.681, 7.0, 16.667], [0.573, 3.086, 18.987], [7.516, 8.306, 18.929], [7.244, 8.494, 16.425], [3.905, 3.111, 18.995], [2.428, 9.546, 17.156], [0.788, 3.41, 16.374], [0.606, 10.172, 15.605], [0.144, 8.104, 18.653], [6.219, 7.0, 16.3], [7.423, 8.87, 14.642], [8.893, 7.295, 16.574], [10.453, 6.629, 17.306], [8.18, 1.367, 17.29], [8.84, 9.994, 17.155], [0.323, 4.179, 14.884]]}, "structure_after_r2SCAN": {"cell_angstrom": [10.5, 10.5, 30.0], "elements": "O O Si Si Si Si O Si O O O Si O O O O O O O O Si Si Si Si O O O O O O O Si O O O O O O Si O Si O O O Si Si Si Si O O Si Si Si O O O Si O O O O O O Si Si Si O O O O O O Hf O O O Hf O Hf O O Hf Hf O Hf O O O O Hf O Hf Hf O O O O O O O O O O O O O O O O Hf O O Hf Hf O Hf O O O O Hf Hf Hf O Hf Hf Hf Hf O O O O O O Hf O O O O Hf Hf O O Hf Ba O O Ba O O Ba O O Nb O O Nb Ba O O O O Nb Nb O O", "tags": "0100001111100111010100100100001000100110110110111110111110110001001100001121112222212221222111221122212121111112122221121212122112112221121121211111111111111111111111", "positions_angstrom": [[1.488, 1.186, 7.073], [3.663, 1.51, 9.964], [5.208, 3.607, 6.417], [2.001, 6.512, 8.638], [0.108, 1.765, 7.768], [2.524, 10.424, 6.847], [0.327, 3.882, 11.133], [8.121, 1.107, 11.936], [3.587, 3.298, 11.883], [3.87, 0.623, 12.425], [7.059, 2.33, 12.27], [10.142, 4.735, 8.068], [2.964, 9.984, 8.366], [9.098, 8.14, 12.845], [4.718, 9.652, 10.365], [8.132, -0.079, 13.016], [0.076, 7.246, 5.274], [1.075, 7.804, 12.236], [6.92, 10.474, 6.286], [5.854, 9.496, 12.806], [5.449, 0.636, 6.62], [6.545, 5.991, 6.559], [4.214, 4.772, 11.681], [3.738, 6.014, 6.282], [5.057, 3.62, 8.034], [6.615, 3.79, 10.057], [7.717, 6.801, 5.803], [5.443, 2.107, 5.94], [2.614, 6.814, 5.45], [1.752, 9.341, 5.915], [2.346, 7.145, 10.077], [5.653, 4.68, 9.097], [9.348, 0.839, 7.258], [1.266, 7.563, 7.642], [7.366, 8.502, 11.102], [9.539, 5.99, 7.247], [3.376, 6.123, 7.867], [3.495, 8.454, 12.252], [9.565, 4.856, 10.84], [9.103, 8.836, 6.388], [4.535, 9.67, 11.978], [0.211, 1.791, 9.392], [10.342, 3.314, 7.287], [9.578, 1.749, 11.835], [6.923, 3.824, 11.629], [9.23, 7.217, 6.203], [3.2, 1.778, 11.488], [7.47, 8.881, 12.784], [4.514, 5.201, 10.141], [9.131, 4.501, 9.315], [0.304, 2.263, 10.955], [4.172, 0.146, 9.245], [2.526, 7.305, 11.679], [8.322, 4.591, 11.861], [9.929, 6.407, 10.898], [9.778, 8.999, 10.434], [10.052, 7.856, 11.596], [7.96, 9.428, 8.483], [1.616, 1.612, 11.608], [7.83, 0.485, 10.471], [6.523, 4.466, 5.991], [3.907, 4.44, 5.854], [3.986, 0.092, 6.1], [8.212, 9.445, 10.078], [1.427, 7.761, 6.025], [8.323, 10.082, 7.056], [5.704, 4.624, 12.401], [3.19, 5.9, 12.268], [5.176, 6.732, 6.092], [1.083, 5.178, 8.678], [6.45, 5.825, 8.21], [5.37, 0.556, 8.239], [7.191, 0.739, 19.942], [3.59, 4.667, 18.359], [7.145, 3.202, 22.202], [9.327, 3.723, 16.599], [5.385, 8.55, 18.678], [8.889, 4.567, 20.334], [7.146, 6.983, 23.581], [0.15, 5.736, 22.0], [3.645, 3.207, 22.212], [5.396, 4.318, 22.486], [3.643, 6.986, 23.587], [8.847, 7.105, 20.103], [5.396, -0.926, 22.494], [0.145, 3.206, 22.212], [8.895, 0.437, 23.974], [8.914, 1.852, 20.171], [1.894, 0.442, 23.982], [3.645, 1.738, 23.605], [5.395, 0.439, 23.972], [0.102, 6.019, 19.946], [7.097, 5.873, 19.854], [1.867, 1.869, 20.185], [1.895, 8.134, 24.018], [1.895, 2.886, 24.025], [5.51, 1.856, 19.81], [0.723, 6.115, 15.369], [8.892, 2.882, 24.023], [0.148, 8.46, 22.202], [3.638, 0.488, 22.019], [5.45, 7.11, 20.138], [1.894, 5.691, 23.965], [0.13, -0.825, 18.422], [7.144, 0.484, 22.016], [8.889, -0.696, 20.323], [0.135, 4.656, 18.467], [5.338, 4.614, 20.31], [7.139, 4.386, 18.423], [5.226, 3.37, 18.397], [3.712, -0.588, 18.374], [3.633, 5.736, 22.001], [8.876, 8.523, 18.635], [0.147, 6.984, 23.586], [5.397, 8.13, 24.013], [1.895, -0.92, 22.499], [7.145, 8.457, 22.195], [3.748, 7.336, 18.332], [6.561, 0.765, 15.442], [3.643, 8.461, 22.202], [2.04, 8.644, 18.405], [0.145, 1.737, 23.606], [3.635, 0.753, 19.911], [8.896, 5.687, 23.954], [0.193, 0.659, 19.883], [8.895, 4.318, 22.486], [1.895, 4.324, 22.49], [3.643, 5.99, 19.904], [5.405, -0.645, 20.354], [5.398, 2.884, 24.024], [1.649, 3.618, 16.598], [1.945, -0.63, 20.303], [5.393, 5.69, 23.952], [0.147, 0.489, 22.019], [7.145, 1.735, 23.602], [1.777, 7.123, 19.832], [7.148, -0.63, 18.43], [8.894, 8.127, 24.012], [1.894, 4.611, 20.345], [8.94, 3.262, 18.674], [8.897, -0.926, 22.495], [5.56, 8.673, 16.576], [7.143, 5.73, 21.998], [1.883, 3.301, 18.668], [7.167, 3.76, 15.128], [7.59, 1.778, 17.979], [5.244, 3.117, 16.501], [3.959, 0.671, 15.953], [9.334, 1.062, 15.855], [1.518, 0.963, 15.273], [3.265, 5.991, 15.997], [0.179, 2.047, 18.302], [7.11, 7.262, 18.177], [6.856, 7.454, 15.917], [3.503, 2.078, 18.316], [2.084, 8.484, 16.494], [0.417, 2.401, 15.687], [0.213, 9.157, 14.976], [-0.226, 7.063, 17.956], [5.812, 6.021, 15.577], [7.146, 8.04, 14.165], [8.482, 6.216, 15.955], [10.087, 5.582, 16.612], [7.81, 0.352, 16.607], [8.47, 8.978, 16.518], [0.042, 3.187, 14.187]]}, "run_times": ["melt and quench of 2 cells with the learned potential PET-MAD, 64 runs (166 atoms): 2,887 to 5,037 s each on 4 vCPUs (AMD EPYC, Intel Xeon).", "r²SCAN relaxation, 128 runs (166 atoms): 111 to 1,310 s each on 16 vCPUs (AMD EPYC, Intel Xeon).", "HSE06 single point, 4 runs (166 atoms): 377 to 458 s each on 16 vCPUs (AMD EPYC)."]}